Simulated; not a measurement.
{"formula": "LiSr6Ru2O12", "space_group": "C2/m", "property": "electric field gradients and quadrupole couplings", "method": {"name": "r²SCAN", "program": "dft", "known_error": "In our tests on 74 crystals, none a known magnet or with a U, 83 quadrupole couplings lay typically 10% from the measured ones, but small ones can be far off, and in four salts with nearly degenerate d orbitals Fe's Mössbauer splittings were mostly 1.6 to 3 times too large."}, "notes": ["The gradients are for atoms at rest. Vzz is the tensor's principal value of largest size. A coupling is the size of eQVzz/h, for the isotope's tabulated quadrupole moment Q (Stone, IAEA, INDC(NDS)-0833, 2021). A site's number counts its element's sites in the structure's order.", "The gradients are those of the magnetic state, whose order, uneven filling of the orbitals or slight distortion can give a site a gradient or an asymmetry that the structure's symmetry forbids. Where it makes a site's atoms differ, the largest is given. An NQR line leaves out the hyperfine field of that order, which would split it.", "The remaining notes are on the crystal's structure and ground state.", "Without a U, r²SCAN can turn an insulating oxide or halide with moments into a metal.", "r²SCAN can give a metal moments that are too large, or that the real one lacks, and can choose the wrong order."], "caution": "Some of these results are doubtful; see the notes after them.", "structure": {"cell": {"a": 16.307, "b": 5.451, "c": 6.974, "beta": 112.91}, "sites": [["Li", "2a", 0, 0, 0], ["Sr", "4i", 0.1105, 0, 0.7151], ["Sr", "4i", 0.2057, 0, 0.2938], ["Sr", "4i", 0.4512, 0, 0.7083], ["Ru", "4i", 0.336, 0, 0.9992], ["O", "4e", 0.25, 0.25, 0], ["O", "4i", 0.0598, 0, 0.3495], ["O", "4i", 0.2828, 0, 0.6859], ["O", "4i", 0.3864, 0, 0.3095], ["O", "8j", 0.0855, 0.2566, 0.0026]], "relaxed_in": "r²SCAN", "starting_structure": "a guess, made by putting other elements into another crystal's structure, and relaxing or resizing it with learned potentials"}, "values": {"sites": {"Li": {"Vzz_1e21_V_per_m2": 0.05, "asymmetry": 0.88, "Vzz_axis": "at 45° to its shortest bond (to O)", "isotope": "7Li", "quadrupole_coupling_size_MHz": 0.046, "highest_NQR_line_MHz": 0.026}, "Sr1": {"Vzz_1e21_V_per_m2": -6.37, "asymmetry": 0.24, "isotope": "87Sr", "quadrupole_coupling_size_MHz": 47.0, "highest_NQR_line_MHz": 7.8}, "Sr2": {"Vzz_1e21_V_per_m2": 2.17, "asymmetry": 0.7, "isotope": "87Sr", "quadrupole_coupling_size_MHz": 16.0, "highest_NQR_line_MHz": 2.56}, "Sr3": {"Vzz_1e21_V_per_m2": 1.7, "asymmetry": 0.81, "isotope": "87Sr", "quadrupole_coupling_size_MHz": 12.5, "highest_NQR_line_MHz": 1.97}, "Ru": {"Vzz_1e21_V_per_m2": -0.95, "asymmetry": 0.09, "isotope": "101Ru", "quadrupole_coupling_size_MHz": 10.6, "highest_NQR_line_MHz": 3.17}, "O1": {"Vzz_1e21_V_per_m2": 6.78, "asymmetry": 0.09, "isotope": "17O", "quadrupole_coupling_size_MHz": 4.2, "highest_NQR_line_MHz": 1.26}, "O2": {"Vzz_1e21_V_per_m2": -1.54, "asymmetry": 0.75, "isotope": "17O", "quadrupole_coupling_size_MHz": 0.951, "highest_NQR_line_MHz": 0.262}, "O3": {"Vzz_1e21_V_per_m2": 6.77, "asymmetry": 0.05, "isotope": "17O", "quadrupole_coupling_size_MHz": 4.19, "highest_NQR_line_MHz": 1.26}, "O4": {"Vzz_1e21_V_per_m2": 7.06, "asymmetry": 0.06, "isotope": "17O", "quadrupole_coupling_size_MHz": 4.37, "highest_NQR_line_MHz": 1.31}, "O5": {"Vzz_1e21_V_per_m2": 5.31, "asymmetry": 0.15, "isotope": "17O", "quadrupole_coupling_size_MHz": 3.28, "highest_NQR_line_MHz": 0.981}}}, "ground_state": {"method": "r²SCAN", "program": "dft", "energy_above_hull_meV_per_atom": 18, "magnetic_order": "antiferromagnetic"}, "notes_on_the_results": {"notes": ["At Sr1, Sr2, Sr3, Ru, O1, O2, O3, O4 and O5, a coarser mesh of k-points may change the gradient by up to a quarter, or by 0.04 × 10²¹ V/m² where it is small.", "Where the asymmetry is near 1, Vzz's sign and axis say little.", "The remaining notes are on the crystal's structure and ground state.", "The ground state's Fermi level lies about 0.3 eV below a gap of about 0.8 eV, with 2 holes between them for every 42 atoms.", "The ground state leaves out spin–orbit coupling, which is strong on Ru, and can change or remove the moments, and with them the order and any gap."]}, "run_times": {"this_property": ["r²SCAN single point with electric field gradients, 2 runs (42 atoms, spin-polarised): 82 s (100 k-points) and 2.8 min (168 k-points) on 16 vCPUs (Intel Xeon)."]}}